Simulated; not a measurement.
{"material": "amorphous Si₀.₇Ta₀.₃O₂.₁₅ on GaN", "family": "amorphous insulators on GaN and silicon carbide", "design": {"channel": "GaN", "host": "Si", "guest": "Ta", "share": 0.3, "nitrogen": 0}, "what": "one cell of amorphous Si₀.₇Ta₀.₃O₂.₁₅", "formula": "Ta10O73Si24", "method": "Quenched from the melt with the learned potential PET-MAD, which also gave the vibrations, and relaxed with its cell in r²SCAN (our DFT code). The gap with vibrations is from one snapshot, so its difference from the gap at rest is noisy. A gap is at Γ. It passes over one filled level for every 20 anions, and up to as many empty ones that are spread over fewer than ten atoms. The optical permittivity is from r²SCAN in VASP.", "check_against_measurements": {"summary": "Barriers for holes were compared with 18 photoemission values from three groups, mostly of simple oxides on GaN. A change of insulator within one group's values was 0.63 eV off, against 1.03 eV for predicting no change, but among the metal oxides alone it was hardly better than predicting no change. Barriers for electrons failed the same check (1.6 eV off, no better than no change), and oxynitrides, the interface's own dipole and the other properties are unchecked.", "properties": {"barrier for holes": {"bar": "missed, with an error in a change of 0.63 eV, where 0.5 was allowed and predicting no change gives 1.03", "least_change_taken_as_resolved": "0.65 eV"}}, "failed": {"barrier for electrons": "an error in a change of 1.63 eV, against a bar of 0.50 and 1.60 for predicting no change"}}, "known_limit": "Against 12 measured cases on GaN and SiC, ten of this method's conduction edges were within about 0.8 eV, as often high as low. MgO's was about 3 eV too low, and that of an oxide of Al and Ti 1.5 eV too high. So a change in the barrier for electrons between insulators was no better than predicting none.", "caveats": ["By our own rule, a cell is partly crystallised if its cations' strongest Bragg peak is over half a perfect crystal's. Glassy ones have 0.15 to 0.4 of it, and some lie between.", "The hybrid's gaps of these glasses can miss those of real films by about 2 eV either way. Silica's is 9.9 eV against a measured 8.9 (Afanas'ev and Stesmans, 2000), and MgO's barriers on GaN are 2.3 eV for holes and 0.1 for electrons, against a measured 1.2 and 2.8 (Supardan and colleagues, 2019)."], "quench_ps": 13.8, "partly_crystallised": false, "density_g_cm3": 3.575, "optical_permittivity_zz": 2.453, "gap_ev": {"r2scan": 4.768, "hse06": 5.926, "dielectric_dependent_pbe0": 8.276, "dielectric_dependent_pbe0_with_vibrations": 7.963}, "cations": {"Si": {"anions_around": 4.0, "median_bond_angstrom": 1.621}, "Ta": {"anions_around": 5.2, "median_bond_angstrom": 1.928}}, "largest_force_left_ev_angstrom": 0.04, "structure_from_learned_potential": {"lattice_angstrom": [[11.865, 0.0, 0.0], [0.0, 11.865, 0.0], [0.0, 0.0, 11.865]], "sites_fractional": [["O", 0.3646, 0.8055, 0.0544], ["O", 0.0661, 0.9856, 0.8492], ["O", 0.2156, 0.7672, 0.1803], ["O", 0.8582, 0.531, 0.6814], ["Si", 0.1623, 0.9371, 0.7669], ["Si", 0.8471, 0.2433, 0.0415], ["Si", 0.6624, 0.3536, 0.8796], ["Si", 0.6824, 0.2317, 0.4295], ["Si", 0.1227, 0.7123, 0.8347], ["Si", 0.5258, 0.5577, 0.8859], ["O", 0.6635, 0.1318, 0.5211], ["O", 0.5706, 0.681, 0.922], ["O", 0.9052, 0.8642, 0.9441], ["O", 0.6312, 0.1907, 0.3088], ["O", 0.908, 0.1072, 0.7527], ["O", 0.2033, 0.5546, 0.4241], ["O", 0.1506, 0.1595, 0.9938], ["Si", 0.9978, 0.4315, 0.9766], ["O", 0.9231, 0.3208, 0.6835], ["O", 0.9506, 0.7516, 0.1436], ["O", 0.6186, 0.6291, 0.1345], ["O", 0.7988, 0.684, 0.2988], ["O", 0.2083, 0.9619, 0.0595], ["Si", 0.6424, 0.1793, 0.1741], ["O", 0.1316, 0.0187, 0.3864], ["O", 0.3816, 0.6726, 0.4706], ["O", 0.3001, 0.5404, 0.6243], ["O", 0.5444, 0.8607, 0.5246], ["O", 0.8187, 0.5309, 0.4556], ["O", 0.9391, 0.3402, 0.0637], ["O", 0.7812, 0.663, 0.9889], ["O", 0.8831, 0.0591, 0.399], ["Si", 0.6549, 0.7008, 0.0258], ["Ta", 0.7185, 0.659, 0.4369], ["Ta", 0.2141, 0.2575, 0.8812], ["O", 0.4921, 0.547, 0.7523], ["O", 0.9128, 0.1302, 0.9922], ["O", 0.7234, 0.3756, 0.7602], ["O", 0.7742, 0.2121, 0.1517], ["Ta", 0.643, 0.984, 0.5829], ["O", 0.4043, 0.8493, 0.2791], ["Si", 0.8852, 0.5865, 0.5632], ["O", 0.8139, 0.7084, 0.5558], ["O", 0.5172, 0.9122, 0.879], ["O", 0.9785, 0.9142, 0.5337], ["O", 0.5505, 0.2527, 0.1002], ["O", 0.4868, 0.0963, 0.9538], ["Ta", 0.4252, 0.8167, 0.4356], ["Si", 0.8781, 0.9295, 0.4395], ["O", 0.2911, 0.9287, 0.8143], ["O", 0.1456, 0.7701, 0.9613], ["Si", 0.3546, 0.7612, 0.1863], ["Si", 0.226, 0.8288, 0.0544], ["O", 0.3477, 0.2724, 0.9866], ["O", 0.2143, 0.1396, 0.215], ["Si", 0.9254, 0.7328, 0.2749], ["Ta", 0.9065, 0.0157, 0.8851], ["O", 0.3101, 0.9026, 0.4918], ["Si", 0.3219, 0.55, 0.4927], ["O", 0.1637, 0.997, 0.6439], ["O", 0.626, 0.4751, 0.9305], ["Ta", 0.4197, 0.0248, 0.8078], ["Ta", 0.9304, 0.7063, 0.9916], ["O", 0.7317, 0.9574, 0.6958], ["O", 0.0396, 0.0548, 0.1754], ["O", 0.9256, 0.854, 0.336], ["Ta", 0.3309, 0.5167, 0.7813], ["Si", 0.8544, 0.4148, 0.7504], ["O", 0.6064, 0.5613, 0.5008], ["O", 0.9953, 0.5574, 0.0299], ["Si", 0.0992, 0.1104, 0.2882], ["O", 0.1355, 0.8053, 0.7362], ["O", 0.2079, 0.6105, 0.8206], ["O", 0.1427, 0.7644, 0.4691], ["Si", 0.5437, 0.6189, 0.2461], ["Si", 0.9286, 0.1814, 0.4374], ["O", 0.5451, 0.2847, 0.8756], ["Si", 0.9881, 0.2017, 0.6909], ["Si", 0.4762, 0.234, 0.9845], ["Si", 0.1559, 0.08, 0.1013], ["O", 0.7387, 0.0178, 0.914], ["O", 0.119, 0.3818, 0.9381], ["O", 0.5015, 0.0284, 0.6747], ["O", 0.0192, 0.6481, 0.3274], ["Si", 0.0967, 0.6393, 0.4386], ["O", 0.6083, 0.3421, 0.4614], ["O", 0.1034, 0.2173, 0.7628], ["Ta", 0.1378, 0.9194, 0.507], ["O", 0.0187, 0.597, 0.5434], ["O", 0.7479, 0.905, 0.4703], ["O", 0.4121, 0.6411, 0.2129], ["O", 0.911, 0.4366, 0.8705], ["Si", 0.5467, 0.4585, 0.4318], ["O", 0.9952, 0.1715, 0.5568], ["O", 0.9929, 0.6778, 0.8436], ["O", 0.8178, 0.2617, 0.4308], ["O", 0.3995, 0.5317, 0.9327], ["O", 0.6546, 0.8337, 0.0553], ["O", 0.7527, 0.2825, 0.952], ["O", 0.3208, 0.1479, 0.8074], ["Ta", 0.6135, 0.9723, 0.9899], ["O", 0.0273, 0.2113, 0.3451], ["O", 0.5633, 0.4942, 0.2987], ["O", 0.5794, 0.7117, 0.3434], ["O", 0.2905, 0.3698, 0.785], ["O", 0.6203, 0.0509, 0.1315], ["O", 0.4111, 0.4546, 0.4531]]}, "structure_after_r2scan": {"lattice_angstrom": [[11.658, 0.315, -0.01], [0.315, 12.169, 0.008], [-0.01, 0.008, 11.964]], "sites_fractional": [["O", 0.3618, 0.8086, 0.062], ["O", 0.0681, 0.9785, 0.8477], ["O", 0.2088, 0.7718, 0.1835], ["O", 0.8632, 0.5284, 0.6803], ["Si", 0.1672, 0.9302, 0.7657], ["Si", 0.8482, 0.239, 0.0352], ["Si", 0.6608, 0.3554, 0.8785], ["Si", 0.6793, 0.2267, 0.4256], ["Si", 0.1262, 0.7124, 0.8401], ["Si", 0.522, 0.5529, 0.898], ["O", 0.6576, 0.1284, 0.5138], ["O", 0.5542, 0.6752, 0.9353], ["O", 0.9084, 0.8642, 0.9481], ["O", 0.6325, 0.1909, 0.3031], ["O", 0.9058, 0.1077, 0.756], ["O", 0.2043, 0.5617, 0.4351], ["O", 0.1528, 0.1581, 0.9909], ["Si", 0.9886, 0.4288, 0.9743], ["O", 0.914, 0.3164, 0.6823], ["O", 0.9434, 0.7411, 0.1434], ["O", 0.6265, 0.6333, 0.1404], ["O", 0.796, 0.6987, 0.3094], ["O", 0.1917, 0.9599, 0.0585], ["Si", 0.6438, 0.1775, 0.1696], ["O", 0.139, 0.0183, 0.3809], ["O", 0.3831, 0.6751, 0.4847], ["O", 0.3063, 0.5376, 0.6315], ["O", 0.5611, 0.8489, 0.5215], ["O", 0.8336, 0.5431, 0.4582], ["O", 0.9347, 0.3357, 0.0574], ["O", 0.7737, 0.6715, 0.9785], ["O", 0.892, 0.0642, 0.3886], ["Si", 0.6468, 0.7037, 0.0286], ["Ta", 0.7169, 0.6595, 0.4422], ["Ta", 0.211, 0.2561, 0.8785], ["O", 0.4935, 0.542, 0.7646], ["O", 0.9158, 0.1246, 0.9893], ["O", 0.715, 0.386, 0.7588], ["O", 0.7746, 0.2105, 0.1442], ["Ta", 0.6461, 0.9822, 0.5753], ["O", 0.3986, 0.8427, 0.2862], ["Si", 0.8873, 0.5968, 0.5715], ["O", 0.7979, 0.7093, 0.5681], ["O", 0.5199, 0.914, 0.8798], ["O", 0.9828, 0.9157, 0.5214], ["O", 0.5485, 0.2498, 0.0949], ["O", 0.4942, 0.1004, 0.9435], ["Ta", 0.4343, 0.8087, 0.4396], ["Si", 0.8841, 0.9376, 0.426], ["O", 0.2978, 0.9311, 0.8115], ["O", 0.148, 0.7671, 0.9652], ["Si", 0.3504, 0.7622, 0.1912], ["Si", 0.2199, 0.8305, 0.0585], ["O", 0.344, 0.2691, 0.9831], ["O", 0.2189, 0.1328, 0.2103], ["Si", 0.923, 0.7385, 0.276], ["Ta", 0.9071, 0.0129, 0.8839], ["O", 0.3196, 0.902, 0.4963], ["Si", 0.3257, 0.556, 0.5017], ["O", 0.1608, 0.9879, 0.6433], ["O", 0.628, 0.471, 0.9417], ["Ta", 0.4231, 0.0248, 0.8013], ["Ta", 0.9255, 0.706, 0.9905], ["O", 0.738, 0.9605, 0.6876], ["O", 0.0345, 0.0715, 0.1768], ["O", 0.9273, 0.8627, 0.321], ["Ta", 0.331, 0.5073, 0.7876], ["Si", 0.8489, 0.4154, 0.7472], ["O", 0.6137, 0.5536, 0.4982], ["O", 0.9841, 0.5527, 0.0245], ["Si", 0.1041, 0.1135, 0.2877], ["O", 0.148, 0.8003, 0.7426], ["O", 0.2075, 0.6048, 0.827], ["O", 0.1521, 0.7698, 0.4672], ["Si", 0.5449, 0.6167, 0.2459], ["Si", 0.9318, 0.18, 0.4378], ["O", 0.5421, 0.2921, 0.8742], ["Si", 0.9826, 0.1981, 0.6922], ["Si", 0.4771, 0.2339, 0.9783], ["Si", 0.1517, 0.0826, 0.0992], ["O", 0.7387, 0.0131, 0.9119], ["O", 0.1137, 0.3786, 0.9361], ["O", 0.5003, 0.0226, 0.6663], ["O", 0.0198, 0.6575, 0.3354], ["Si", 0.0978, 0.6518, 0.4464], ["O", 0.605, 0.3384, 0.4565], ["O", 0.0994, 0.2142, 0.7626], ["Ta", 0.1458, 0.9217, 0.5021], ["O", 0.0199, 0.6224, 0.5546], ["O", 0.7543, 0.9174, 0.4606], ["O", 0.4111, 0.6414, 0.2114], ["O", 0.9026, 0.4345, 0.8679], ["Si", 0.5514, 0.4586, 0.4283], ["O", 0.9916, 0.1644, 0.5599], ["O", 0.9943, 0.683, 0.8448], ["O", 0.8146, 0.2576, 0.4313], ["O", 0.3961, 0.5199, 0.9402], ["O", 0.6443, 0.8333, 0.058], ["O", 0.7547, 0.2751, 0.9407], ["O", 0.3213, 0.1475, 0.8024], ["Ta", 0.6142, 0.973, 0.9906], ["O", 0.035, 0.2131, 0.3527], ["O", 0.5697, 0.4943, 0.2966], ["O", 0.5725, 0.7046, 0.3466], ["O", 0.2872, 0.3658, 0.7856], ["O", 0.6247, 0.052, 0.1294], ["O", 0.4144, 0.4631, 0.451]]}, "run_times": ["r²SCAN and HSE06 on the channel's crystal in our DFT code (4 atoms): 11 s on 16 vCPUs (Intel Xeon).", "melt, quench and vibrations of the glass with PET-MAD, 6 runs (107 atoms): 2,480 to 3,565 s each on 4 vCPUs (AMD EPYC).", "r²SCAN relaxation of the glass in our DFT code, 6 runs (107 atoms): 156 to 542 s each on 16 vCPUs (Intel Xeon).", "levels of the glass in our DFT code, once with HSE06 and twice with dielectric-dependent PBE0, 6 runs (107 atoms): 221 to 719 s each on 16 vCPUs (AMD EPYC, Intel Xeon).", "melt and quench of the insulator on the channel with PET-MAD, 10 runs (303 atoms): 1,310 to 4,990 s each on 16 vCPUs (AMD EPYC).", "r²SCAN relaxation of the stack in our DFT code, 10 runs (393 atoms): 398 to 1,501 s each on 16 vCPUs (AMD EPYC, Intel Xeon)."]}